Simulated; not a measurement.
{"formula": "SrAg4Ga2", "space_group": "Cmmm", "property": "orbital make-up of the electronic states", "method": {"name": "r²SCAN, with Löwdin's projections of the states", "program": "our DFT code", "known_error": "In our tests on 61 crystals, our DFT code and VASP agreed within 0.05 eV on a centre and 1 point on a share nine times in ten, but another choice of orbitals often changes a share by 10 to 60% of itself, and typically moves a centre by 0.1 eV, or by 0.3 for an early metal's d and 0.7 for a metal's p."}, "notes": ["Our DFT code projects the states on free atoms' orbitals, made orthogonal by Löwdin's method, and our own script averages over energy, so counts and shares are approximate.", "A shell's centre is the mean energy of the middle 80% of its filled states, over all its element's atoms, and its marks are the means around their 10% and 90% points. Its count includes its share of the bonds, so a formally empty shell has one too.", "Energies are from the Fermi level, and states are counted down to −12 eV, or −17 for Ga 4s and Ga 4p. A shell may have gaps between its marks, so its centre is a mean and needn't be a level. Weight in a distant band can pull a mark far out, and the centre too.", "Densities of states are of both spins, and are converged to about 5%, except beside narrow peaks and in dips. Those at the Fermi level are averaged over about 0.1 eV, so beside a steep edge they take in its tail.", "The rest of the states lies in shells that aren't named, such as most elements' outer s, or in no orbital, as between the atoms. Most metals' empty p shells aren't projected on, so their neighbours' counts and shares take in part of that weight.", "The empty d shell of Sr is projected on for the shares, and not for the counts.", "The d shell of Sr is wide enough to take in part of the neighbours' states, so its weight at the Fermi level can be too high."], "structure": {"cell": {"a": 4.563, "b": 13.783, "c": 4.575}, "sites": [["Sr", "2a", 0, 0, 0], ["Ag", "4i", 0, 0.314, 0], ["Ag", "4j", 0, 0.187, 0.5], ["Ga", "4j", 0, 0.4074, 0.5]], "relaxed_in": "r²SCAN", "starting_structure": "a calculated one from the Alexandria database"}, "values": {"filled_shells": {"Ag 4d": {"electrons_per_atom": 9.8, "centre_eV": -4.96, "lower_mark_eV": -6.0, "upper_mark_eV": -3.9}, "Ga 4s": {"electrons_per_atom": 1.4, "centre_eV": -6.59, "lower_mark_eV": -8.5, "upper_mark_eV": -1.9}, "Ga 4p": {"electrons_per_atom": 2.8, "centre_eV": -2.46, "lower_mark_eV": -6.1, "upper_mark_eV": -0.4}}, "states_at_the_fermi_level_per_eV_per_atom": 0.37, "mean_states_per_eV_per_atom_in_ranges_from_the_fermi_level": {"−1.5 to 0 eV": 0.38, "−0.3 to 0 eV": 0.37, "0 to 0.3 eV": 0.36, "0 to 1.5 eV": 0.33}, "shares_at_the_fermi_level_percent": {"Ga 4p": 46, "Sr 4d": 19, "Ag 4d": 9, "Ga 4s": 4, "the rest": 22}, "states_at_the_fermi_level_per_eV_per_atom_of_its_element": {"Sr 4d": 0.49, "Ag 4d": 0.057, "Ga 4s": 0.054, "Ga 4p": 0.6}}, "ground_state": {"method": "r²SCAN", "program": "our DFT code", "energy_above_hull_meV_per_atom": 20, "magnetic_order": "none"}, "notes_on_the_results": {"notes": ["Within 1.5 eV of the Fermi level the density of states, per eV and atom and averaged over about 0.1 eV, is highest (0.39) at −0.55 eV. Within 1.5 eV of the Fermi level it is lowest (0.27) at +1.45 eV."]}, "run_times": {"this_property": ["Our DFT code, r²SCAN single point with density of states, 2 runs (7 atoms, 8×8×8 k-mesh, 3,150-point k-mesh for the density of states): 28 s each on 16 vCPUs (AMD EPYC).", "Of these, the runs added for the analysis of the shells (methods run: r²SCAN) used 7.5 vCPU-minutes.", "Of these, the runs added for the analysis of the Fermi level (methods run: r²SCAN) used 7.5 vCPU-minutes.", "A calculation may also rest on runs that weren't added for it."]}}